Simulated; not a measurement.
{"formula": "CeAu4Cd2", "space_group": "I4/mmm", "property": "orbital make-up of the electronic states", "method": {"name": "r²SCAN, with Löwdin's projections of the states", "program": "our DFT code", "known_error": "In our tests on 61 crystals, our DFT code and VASP agreed within 0.05 eV on a centre and 1 point on a share nine times in ten, but another choice of orbitals often changes a share by 10 to 60% of itself, and typically moves a centre by 0.1 eV, or by 0.3 for an early metal's d and 0.7 for a metal's p."}, "notes": ["Our DFT code projects the states on free atoms' orbitals, made orthogonal by Löwdin's method, and our own script averages over energy, so counts and shares are approximate.", "A shell's centre is the mean energy of the middle 80% of its filled states, over all its element's atoms, and its marks are the means around their 10% and 90% points. Its count includes its share of the bonds, so a formally empty shell has one too.", "In our tests against measurement (in arXiv:1505.05245 and arXiv:2007.11150), r²SCAN put the d states of Zn and Cd 1.6 to 3.2 eV too high.", "Energies are from the Fermi level, and states are counted down to −12 eV, or −17 for Ce 5d and Cd 4d. A shell may have gaps between its marks, so its centre is a mean and needn't be a level. Weight in a distant band can pull a mark far out, and the centre too.", "Densities of states are of both spins, and are converged to about 5%, except beside narrow peaks and in dips. Those at the Fermi level are averaged over about 0.1 eV, so beside a steep edge they take in its tail.", "The d shell of Ce is wide enough to take in part of the neighbours' states, so its weight in the filled states and at the Fermi level can be too high.", "These states are calculated without spin–orbit coupling, which would split Au 5d and Ce 4f.", "The remaining notes are on the crystal's structure and ground state.", "r²SCAN leaves the 4f electron of trivalent Ce at the Fermi level, which can make an insulator a metal. A partly filled 4f shell has several states in r²SCAN, and a calculation can end in one that is up to 0.1 eV per atom above the lowest.", "r²SCAN can give a metal moments that are too large, or that the real one lacks, and can choose the wrong order."], "caution": "Some of these results are doubtful; see the notes after them.", "structure": {"cell": {"a": 7.178, "c": 5.58}, "sites": [["Ce", "2a", 0, 0, 0], ["Au", "8h", 0.3043, 0.3043, 0], ["Cd", "4d", 0, 0.5, 0.25]], "relaxed_in": "r²SCAN", "starting_structure": "a calculated one from the Open Quantum Materials Database"}, "values": {"filled_shells": {"Ce 5d": {"electrons_per_atom": 2.4, "centre_eV": -2.95, "lower_mark_eV": -6.3, "upper_mark_eV": -0.3}, "Ce 4f": {"electrons_per_atom": 1.2, "centre_eV": -0.55, "lower_mark_eV": -2.3, "upper_mark_eV": -0.2}, "Au 5d": {"electrons_per_atom": 9.7, "centre_eV": -4.69, "lower_mark_eV": -5.9, "upper_mark_eV": -3.3}, "Cd 4d": {"electrons_per_atom": 10.0, "centre_eV": -9.35, "lower_mark_eV": -9.9, "upper_mark_eV": -8.6}}, "states_at_the_fermi_level_per_eV_per_atom": 0.44, "mean_states_per_eV_per_atom_in_ranges_from_the_fermi_level": {"−1.5 to 0 eV": 0.43, "−0.3 to 0 eV": 0.43, "0 to 0.3 eV": 0.48, "0 to 1.5 eV": 1.25}, "shares_at_the_fermi_level_percent": {"Ce 5d": 29, "Ce 4f": 16, "Au 5d": 7, "the rest": 48}, "states_at_the_fermi_level_per_eV_per_atom_of_its_element": {"Ce 5d": 0.9, "Ce 4f": 0.51, "Au 5d": 0.053, "Cd 4d": 0.006}}, "ground_state": {"method": "r²SCAN", "program": "our DFT code", "energy_above_hull_meV_per_atom": 0, "magnetic_order": "antiferromagnetic"}, "notes_on_the_results": {"notes": ["Within 1.5 eV of the Fermi level the density of states, per eV and atom and averaged over about 0.1 eV, is highest (4.09) at +1.40 eV. Within 1.5 eV of the Fermi level it is lowest (0.29) at −0.90 eV.", "The rest of the states lies in shells that aren't named, such as most elements' outer s, or in no orbital, as between the atoms. At the Fermi level it is so large that the named shells are a poor description. Most metals' empty p shells aren't projected on, so their neighbours' counts and shares take in part of that weight."]}, "run_times": {"this_property": ["Our DFT code, r²SCAN single point with density of states (14 atoms, 196 k-points, 1,152-point k-mesh for the density of states, spin-polarised): 7.2 min on 32 vCPUs (AMD EPYC)."]}}